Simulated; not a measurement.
{"formula": "K2MgCrF6", "space_group": "I4/mmm", "property": "band gap", "method": {"name": "HSE06, without phonons or spin–orbit coupling", "program": "dft", "known_error": "In our tests on 44 magnetic insulators of 3d metals, HSE06 missed the measured gap, mostly an edge of absorption, by 0.7 eV on average, and was usually too wide."}, "notes": ["Excitations within a partly filled d shell can absorb light far below this gap.", "Coordinates of k are in the reciprocal axes of the conventional cell.", "The remaining notes are on the crystal's structure and ground state.", "r²SCAN+U can choose the wrong magnetic order, or give one to a crystal that really has none."], "caution": "The crystal's structure or ground state is in some doubt; see the notes after the results.", "structure": {"cell": {"a": 5.625, "c": 8.617}, "sites": [["K", "4d", 0, 0.5, 0.25], ["Mg", "2a", 0, 0, 0], ["Cr", "2b", 0, 0, 0.5], ["F", "4e", 0, 0, 0.2271], ["F", "8h", 0.2501, 0.2501, 0]], "relaxed_in": "r²SCAN+U (U = 1 eV on Cr)", "starting_structure": "a calculated one from the Alexandria database"}, "values": {"band_gap_eV": 4.26, "gap_type": "direct", "valence_top_at": "Γ", "conduction_bottom_at": "Γ", "least_direct_gap_eV": 4.26, "sizes_of_the_largest_moments_within_atomic_spheres_μB": {"Cr": 3.14}}, "ground_state": {"method": "r²SCAN+U", "program": "dft", "energy_above_hull_meV_per_atom": 34, "band_gap_eV": 2.22, "magnetic_order": "ferromagnetic", "kind_of_order_is_decided_in_this_method": false}, "notes_on_the_results": {"notes": ["Both edges belong to the majority spin.", "The conduction bands are as low at the zone-boundary point k = (0.5, 0.5, 0.5), to within 0.01 eV.", "The remaining notes are on the crystal's structure and ground state.", "The lowest calculated mixture of competing phases rests on the fitted energy of Cr, with which that metal's compounds are usually off by 0.1 eV for each of its atoms, and seldom by over 0.3. Alloys and other metal-rich compounds of Cr are left out in r²SCAN+U, and one of them might lower the mixture.", "The magnetic order is undecided, since the lowest states are too close to rank with confidence.", "The gap depends on the order: in r²SCAN+U and on the same k-points, another state, with opposed spins and no net moment, has a gap that is 0.16 eV wider."]}, "run_times": {"this_property": ["HSE06 single point with band energies (10 atoms, 75 k-points, bands at 5 k-points, spin-polarised): 24 s on 16 vCPUs (Intel Xeon)."]}}